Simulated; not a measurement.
{"formula": "Zr6FeTe2", "space_group": "P-62m", "property": "surface energy and work function", "of": {"face": "(1 1 -2 0)", "terminations": ["Zr, with 2 Zr at 2.23 Å beneath it as cut", "Zr, with 2 Zr at 0.28 Å and FeTe2 at 1.86 Å beneath it as cut"]}, "method": {"name": "r²SCAN on a slab", "program": "dft", "known_error": "In our r²SCAN tests on four faces of Fe and Ni, work functions were 0.25 to 1.0 eV too low, and Fe's mean surface energy matched measurement; other magnets' are untested."}, "notes": ["Those differ slightly, which adds to the error of any difference between the runs, and can by itself fail a check.", "The slab was started in the crystal's magnetic order, and no other was tried at the face.", "The surface stress is rough: in our test on one face of a metal, it went from 0.8 to 1.9 N/m with the mesh and the thickness.", "The moments are sizes, for each element's outermost atoms, however deep those lie. Each is within a sphere whose radius is about 0.4 of its atom's shortest bond, so a change in that bond at the face changes the value by that alone.", "The cut isn't flat, but goes round some atoms.", "The cut breaks 24.3 Zr–Te (2.98 to 3.02 Å) and 16.2 Zr–Zr (3.30 Å) bonds per nm², for the two new faces together.", "The slab's two sides differ, so its energy and stress are their means, and any pair of numbers is in the order of the terminations.", "The slab is bare and stoichiometric. A learned potential (PET-OMat) chose its cut and starting positions, from which r²SCAN relaxed it, with its middle held. A reconstruction may have been missed, and no other thickness was tried.", "The values leave out spin–orbit coupling.", "The remaining notes are on the crystal's structure and ground state.", "r²SCAN can give a metal moments that are too large, or that the real one lacks, and can choose the wrong order."], "caution": "The crystal's structure or ground state is in some doubt; see the notes after the results.", "values": {"mean_surface_energy_J_per_m2": 1.32, "work_function_eV": [3.21, 3.4], "mean_tensile_surface_stress_averaged_over_directions_N_per_m": 0.2, "outer_atoms_move_out_from_slab_middle_A": [{"Zr": -0.52}, {"Zr": -0.01}], "moment_within_spheres_of_topmost_atoms_μB": [{"Fe": 1.3}, {"Fe": 1.21}], "their_moment_within_spheres_in_the_crystal_μB": [{"Fe": 1.81}, {"Fe": 1.81}]}, "structure": {"cell": {"a": 7.766, "c": 3.68}, "sites": [["Zr", "3f", 0.4074, 0, 0], ["Zr", "3g", 0.7603, 0, 0.5], ["Fe", "1a", 0, 0, 0], ["Te", "2d", "1/3", "2/3", 0.5]], "relaxed_in": "r²SCAN", "starting_structure": "a measured one from the Crystallography Open Database", "slab": {"atoms": 72, "thickness_A": 15.5, "surface_cell": {"a": 3.68, "b": 26.89, "gamma": 90.0}}}, "ground_state": {"method": "r²SCAN", "program": "dft", "energy_above_hull_meV_per_atom": 0, "magnetic_order": "ferromagnetic", "kind_of_order_is_decided_in_this_method": false}, "notes_on_the_results": {"notes": ["Another cut of this face gives 1.3 J/m², as the mean of its two sides.", "The remaining notes are on the crystal's structure and ground state.", "The magnetic order is undecided, since an order that lay near or below parallel spins in rougher runs has no final run on this structure.", "A distortion to a lower symmetry shifts atoms by up to 0.07 Å, which is averaged out in the structure that is given."]}, "run_times": {"this_property": ["The learned potential PET-OMat, first guess at the structure, which DFT may not use (36 atoms): 9 s on 4 vCPUs (Intel Xeon).", "The learned potential PET-OMat, screening and relaxations of candidate slabs, 3 runs (at most 96 atoms): from 59 s to 2.0 min (both of those: 1 face) on 16 vCPUs (AMD EPYC), summing to 4.7 min.", "r²SCAN relaxation in a fixed cell, 2 runs (36 atoms, 50 k-points, spin-polarised, cell with vacuum): 8.2 min (7 steps) and 8.4 min (6 steps) on 16 vCPUs (AMD EPYC).", "r²SCAN relaxation in a fixed cell, 4 runs (72 atoms, spin-polarised, cell with vacuum): from 8.6 min (20 k-points, 7 steps) to 16 min (10 k-points, 7 steps) on 32 vCPUs (AMD EPYC), summing to 45 min.", "r²SCAN single point, 4 runs (36 atoms, spin-polarised): from 4.3 min (105 k-points, cell with vacuum) to 5.2 min (315 k-points) on 16 vCPUs (AMD EPYC), summing to 19 min.", "r²SCAN single point, 4 runs (72 atoms, spin-polarised, cell with vacuum): from 5.8 min (45 k-points) to 6.8 min (30 k-points) on 32 vCPUs (AMD EPYC), summing to 25 min.", "r²SCAN single point (36 atoms, 390 k-points, spin-polarised): 2.9 h on 32 vCPUs (AMD EPYC).", "Together these used 140 vCPU-hours.", "These runs were for 6 cuts of its faces together."]}}